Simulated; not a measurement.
{"formula": "SnGeTe2", "space_group": "R-3m", "property": "Seebeck coefficient against doping and temperature", "of": {"carriers": "holes"}, "method": {"name": "Boltzmann equation at a constant relaxation time, on r²SCAN's bands with spin–orbit coupling and without rVV10", "program": "The DFT code and BoltzTraP2 26.3.1", "known_error": "In our tests on six undoped semimetals at 300 K, it had the wrong sign in four, and missed the measured coefficients by 9 to 177 μV/K. In later tests with the DFT code on ScAs and WSi₂, whose bands overlap by over 1 eV, it had the right signs, and missed their small coefficients by up to 7 μV/K. In our tests on 18 doped crystals with gaps under 1 eV in r²SCAN, it missed 76 measured coefficients by 24 μV/K in the median, and nine in ten by under 100."}, "notes": ["BoltzTraP2 interpolated the bands from 788 k-points that symmetry leaves distinct, and misses further points near the edges by about 19 meV.", "Each mass is that of one parabolic band with as many holes and the same conductivity or Seebeck coefficient. Those are of the holes alone, and count the undoped crystal's own among them.", "The values without an axis are for grains of all orientations side by side.", "While one sign of carrier conducts, the coefficient depends on how the relaxation time changes with energy, and not on its length. The second set of values has scattering in proportion to the density of states, which in doped crystals missed measurements by more, nearly always falling short, and sometimes had the wrong sign. Among undoped semimetals it had the measured sign in CoSi, NbP, NbAs, TaAs and ScAs, but on r²SCAN's bands not in Fe₂VAl.", "Doping only moves the Fermi level in the static crystal's bands, which is crude at 10²¹ per cm³. Phonon drag and polarons are left out, and whether the crystal can be so doped or so heated isn't calculated.", "The remaining notes are on the crystal's structure and ground state.", "With spin–orbit coupling a gap in r²SCAN+rVV10 is usually too narrow, so it needn't be nearer the real one than the gap without."], "caution": "Some of these results are doubtful; see the notes after them.", "structure": {"cell": {"a": 4.337, "c": 21.304}, "sites": [["Sn", "3a", 0, 0, 0], ["Ge", "3b", 0, 0, 0.5], ["Te", "6c", 0, 0, 0.2443]], "relaxed_in": "r²SCAN+rVV10", "starting_structure": "a calculated one from the Alexandria database"}, "values": {"seebeck_coefficient_microvolt_per_K": null}, "ground_state": {"method": "r²SCAN+rVV10", "program": "dft", "energy_above_hull_meV_per_atom": 36, "magnetic_order": "none"}, "notes_on_the_results": {"notes": ["The interpolation misses further points near the edges by about 19 meV, which is more than our check allows. So the figures are only a guide, and aren't counted as this crystal's values.", "The undoped crystal's own electrons and holes change the coefficient by 10 μV/K or more up to 10¹⁸ per cm³ at 300 K, up to 10¹⁹ at 600 K and up to 10²⁰ at 900 K, and the second set's often at heavier doping and lower temperature too. Those values hang on the overlap, and on giving electrons and holes the same relaxation time. r²SCAN can close a real gap. HSE06 gives these bands a gap of 0.19 eV.", "The bands have an overlap of 0.02 eV, against a gap of 0.18 eV without spin–orbit coupling. A narrow gap or an overlap can change much with the method, and these results with it.", "Within 0.3 eV of their top, the valence bands have maxima at Γ (one valley), at the zone-boundary point k = (0, 0.5, 1) (3 valleys, 0.04 eV lower), at a point near k = (0.07, 0, 1.26) (6 valleys, 0.23 eV lower) and at a point near k = (0.18, 0.19, 0.02) (6 valleys, 0.26 eV lower). Here k is in the reciprocal axes of the conventional cell. Valleys with a barrier of under 15 meV between them count as one.", "The undoped values hang on the overlap, and the coefficient above all on the assumption that electrons and holes have the same relaxation time.", "The highest power factor is sought among the dopings of 10¹⁷ to 10²¹ per cm³ that give the coefficient the carriers' own sign, and leave the Fermi level within 0.5 eV of the overlap. At 300 K its coefficient is under 100 μV/K in size, so the carriers' own conduction of heat would leave a poor thermoelectric.", "The remaining notes are on the crystal's structure and ground state.", "In r²SCAN+rVV10, a gap as narrow as this crystal's is often half the real one, or less."]}, "run_times": {"this_property": ["r²SCAN single point, 2 runs (4 atoms): 4 s (108 k-points) and 6 s (392 k-points) on 4 vCPUs (AMD EPYC).", "r²SCAN single point with band energies, 4 runs (4 atoms, 196 k-points): from 4 s (bands at 18 k-points) to 6 s (bands at 37 k-points) on 4 vCPUs (AMD EPYC), summing to 21 s.", "r²SCAN+SOC single point with band energies (4 atoms, 196 k-points, bands at 48 k-points): 17 s on 4 vCPUs (AMD EPYC).", "r²SCAN+SOC single point with band energies, 3 runs (4 atoms, 196 k-points): from 16 s (bands at 248 k-points) to 22 s (bands at 264 k-points) on 16 vCPUs (AMD EPYC), summing to 54 s.", "BoltzTraP2, band interpolation and Boltzmann transport (4 atoms, 5 bands, 788 irreducible k-points): 25 s on 4 vCPUs (AMD EPYC).", "BoltzTraP2, band interpolation and search for valleys (4 atoms, 5 bands, 788 irreducible k-points): 24 s on 4 vCPUs (AMD EPYC).", "Together these used 21 vCPU-minutes."]}}